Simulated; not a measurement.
{"formula": "ZnIn2Se4", "space_group": "I-4", "property": "electric field gradients and quadrupole couplings", "method": {"name": "r²SCAN+rVV10", "program": "dft", "known_error": "In our tests on 74 crystals, 83 quadrupole couplings of various elements lay typically 10% from the measured ones, and within 25% four times in five, though small ones can be far off."}, "notes": ["The gradients are for atoms at rest. Vzz is the tensor's principal value of largest size. A coupling is the size of eQVzz/h, for the isotope's tabulated quadrupole moment Q (Stone, IAEA, INDC(NDS)-0833, 2021). A site's number counts its element's sites in the structure's order.", "Spin–orbit coupling is left out, which can move the gradients at and beside In. In our tests it moved some heavy elements' by next to nothing, and Bi's in Bi₂Se₃ by over half.", "The remaining notes are on the crystal's structure and ground state.", "The gap in r²SCAN+rVV10 is typically 20 to 30% too narrow, by our tests."], "values": {"sites": {"Zn": {"Vzz_1e21_V_per_m2": -0.4, "asymmetry": 0.0, "isotope": "67Zn", "quadrupole_coupling_size_MHz": 1.18, "highest_NQR_line_MHz": 0.355}, "In1": {"Vzz_1e21_V_per_m2": 0.48, "asymmetry": 0.0, "Vzz_axis": "along c", "isotope": "115In", "quadrupole_coupling_size_MHz": 8.97, "highest_NQR_line_MHz": 1.49}, "In2": {"Vzz_1e21_V_per_m2": 0.57, "asymmetry": 0.0, "Vzz_axis": "along c", "isotope": "115In", "quadrupole_coupling_size_MHz": 10.5, "highest_NQR_line_MHz": 1.76}, "Se": {"Vzz_1e21_V_per_m2": -17.4, "asymmetry": 0.37}}}, "structure": {"cell": {"a": 5.705, "c": 11.526}, "sites": [["Zn", "2a", 0, 0, 0], ["In", "2b", 0, 0, 0.5], ["In", "2c", 0, 0.5, 0.25], ["Se", "8g", 0.2154, 0.2634, 0.8685]], "relaxed_in": "r²SCAN+rVV10", "starting_structure": "a measured one from the Crystallography Open Database"}, "ground_state": {"method": "r²SCAN+rVV10", "program": "dft", "energy_above_hull_meV_per_atom": 0, "magnetic_order": "none"}, "notes_on_the_results": {"notes": ["By Löwdin's projections, In1's p orbital along the axis of Vzz holds 0.51 electrons, and the two across it 0.54 each on average; In2's p orbital along the axis of Vzz holds 0.54 electrons, and the two across it 0.52 each on average. These counts move charge from anions to cations, so they compare only between sites with like neighbours, and to about 0.03 electron. So small an imbalance says little about the gradient."]}, "run_times": {"this_property": ["r²SCAN+rVV10 single point with electric field gradients (7 atoms, 200 k-points): 17 s on 4 vCPUs (AMD EPYC).", "r²SCAN+rVV10 single point (7 atoms, 200 k-points): 20 s on 4 vCPUs (AMD EPYC).", "Together these used 2.5 vCPU-minutes."]}}